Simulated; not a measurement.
{"formula": "Sn3S4", "space_group": "C2/m", "property": "lattice thermal conductivity", "of": {"temperature_K": 300}, "method": {"name": "the phonons' Boltzmann equation with three-phonon, four-phonon and isotope scattering, and wave-like tunnelling between branches, on forces from r²SCAN+rVV10", "program": "The DFT code, phono3py 4.13 and FourPhonon 1.3, with our own scripts for the force constants", "known_error": "In our test of r²SCAN+rVV10 near 300 K on 14 crystals of layers or chains, and none of molecules, it was typically a factor of 1.4 from the measured value, and mostly too high."}, "notes": ["The conductivity is a mean over directions, for the perfect lattice as it is at 0 K, whether or not that survives to this temperature.", "The force constants were fitted to the forces in 206 randomly displaced supercells, with Born charges found by perturbation theory with r²SCAN.", "Across weak bonds the value is the least sure: in three layered crystals, other random supercells moved it by 11 to 24%, and the ratio of the best direction to the worst by up to 37%.", "The strongest bonds set the cubic forces' share, which says little of a loosely held atom.", "The carriers' medians are weighted by the heat that each mode carries, and that of the free path needn't be the product of the other two. These medians follow whichever modes still carry the heat, so more scattering can raise them.", "The carriers' speed along a direction is only its part that way, and the figures that name no direction are of the mean.", "Branches are counted from the lowest at each wavevector.", "The phonons' mesh has 1,530 wavevectors, and a listed mode's share of the heat is that of all its equivalent wavevectors together. The modes nearest Γ also stand for the longer waves that the mesh misses, so their shares, and those of the lowest frequencies, depend on the mesh. The four-phonon rates are sampled at random, so the lifetime and share of a mode that is scattered mostly that way can be far off.", "Tunnelling between branches is in the conductivity, and is left out of the shares of the heat and of the medians.", "The grains' walls are taken to scatter every phonon. The values by axis within one grain have the bulk crystal's tunnelling.", "An element's sites are numbered in the order in which the structure lists them.", "Wavevectors q are in the reciprocal axes of the conventional cell.", "The values leave out spin–orbit coupling."], "caution": "Some of these results are doubtful; see the notes after them.", "values": {"conductivity_W_per_m_K": 1.3, "conductivity_by_axis_W_per_m_K": {"a": 1.2, "b": 2.2, "c": 0.66}, "principal_conductivities_W_per_m_K": [0.58, 1.2, 2.2], "isotopically_pure_conductivity_W_per_m_K": 1.3, "conductivity_in_100_nm_grains_W_per_m_K": 1.1, "conductivity_by_axis_within_one_100_nm_grain_W_per_m_K": {"a": 0.93, "b": 1.8, "c": 0.55}, "frequency_below_which_heat_is_carried_in_100_nm_grains_cm-1": {"50%": 58, "90%": 186}, "percent_of_heat_by_the_lowest_three_branches_in_100_nm_grains": 49, "lattice_thermal_diffusivity_mm2_per_s": 0.82, "isochoric_heat_capacity_MJ_per_m3_K": 1.61, "heat_carriers": {"median_free_path_nm": 6.4, "median_speed_km_per_s": 1.9, "median_lifetime_ps": 3.7, "percent_of_heat_capacity_that_carries_half_the_heat": 2.2}, "heat_carriers_along_the_best_direction": {"median_speed_km_per_s": 1.8, "median_lifetime_ps": 3.0, "percent_of_heat_capacity_that_carries_half_the_heat": 2.0}, "heat_carriers_along_the_worst_direction": {"median_speed_km_per_s": 1.0, "median_lifetime_ps": 7.2, "percent_of_heat_capacity_that_carries_half_the_heat": 0.49}, "frequency_below_which_heat_is_carried_cm-1": {"50%": 44, "90%": 144}, "percent_of_heat_by_frequency_cm-1": {"0 to 25": 26, "25 to 50": 27, "50 to 75": 15, "75 to 100": 11, "100 to 125": 7, "125 to 150": 5, "150 to 175": 1, "175 to 200": 1, "200 to 225": 2, "225 to 250": 2, "over 250": 4}, "percent_of_heat_by_branch": {"1": 13, "2": 25, "3": 20, "4": 5, "5": 5, "6": 7, "7 to 21": 26}, "modes_that_carry_the_most_heat": [{"branch": 2, "at": "q = (1/5, 0, 0)", "equivalent_wavevectors": 2, "frequency_cm-1": 11, "speed_km_per_s": 2.5, "lifetime_ps": 160, "percent_of_heat": 4.1}, {"branch": 2, "at": "q = (0, 1/17, 0)", "equivalent_wavevectors": 2, "frequency_cm-1": 14, "speed_km_per_s": 2.6, "lifetime_ps": 79, "percent_of_heat": 2.8}, {"branch": 3, "at": "q = (0, 1/17, 0)", "equivalent_wavevectors": 2, "frequency_cm-1": 25, "speed_km_per_s": 4.7, "lifetime_ps": 24, "percent_of_heat": 2.6}, {"branch": 3, "at": "q = (0, 1/17, 1/9)", "equivalent_wavevectors": 4, "frequency_cm-1": 30, "speed_km_per_s": 4.0, "lifetime_ps": 17, "percent_of_heat": 2.5}, {"branch": 3, "at": "q = (1/5, 1/17, 0)", "equivalent_wavevectors": 4, "frequency_cm-1": 31, "speed_km_per_s": 4.2, "lifetime_ps": 13, "percent_of_heat": 1.9}, {"branch": 3, "at": "q = (1/5, 0, 0)", "equivalent_wavevectors": 2, "frequency_cm-1": 19, "speed_km_per_s": 4.0, "lifetime_ps": 22, "percent_of_heat": 1.5}, {"branch": 2, "at": "q = (1/5, 0, −1/9)", "equivalent_wavevectors": 2, "frequency_cm-1": 16, "speed_km_per_s": 2.5, "lifetime_ps": 40, "percent_of_heat": 1.4}, {"branch": 1, "at": "q = (0, 1/17, 0)", "equivalent_wavevectors": 2, "frequency_cm-1": 10, "speed_km_per_s": 1.9, "lifetime_ps": 72, "percent_of_heat": 1.3}], "heat_capacity_weighted_anharmonic_linewidth_percent_of_frequency": 5.1, "cubic_forces_at_classical_thermal_displacements_percent_of_harmonic": 20, "four_phonon_percent_of_heat_carrying_phonons_scattering": 18, "tunnelling_percent_of_conductivity": 14}, "structure": {"cell": {"a": 15.052, "b": 3.766, "c": 6.293, "beta": 108.37}, "sites": [["Sn", "2a", 0, 0, 0], ["Sn", "4i", 0.2588, 0, 0.2745], ["S", "4i", 0.1462, 0, 0.8425], ["S", "4i", 0.4189, 0, 0.7339]], "relaxed_in": "r²SCAN+rVV10", "starting_structure": "a calculated one from the Alexandria database"}, "ground_state": {"method": "r²SCAN+rVV10", "program": "dft", "energy_above_hull_meV_per_atom": 90, "magnetic_order": "none"}, "notes_on_the_results": {"notes": ["The direction of the lowest principal value lies 3° from the normal to a and b.", "The conductivity would be 22% higher without four-phonon scattering, and unchanged in the relaxation-time approximation.", "Our own correction for the longest sound waves, which phono3py's mesh samples poorly, gives 9% of the conductivity.", "Tunnelling isn't calculated again for the mean values without four-phonon scattering, with one isotope of each element and in grains, but is held at 0.18 W/(m K).", "By the fitted force constants, the lowest optical mode at Γ is 48 cm⁻¹, moving the atoms mostly along b, with 83% of its kinetic energy on Sn (46% on Sn1 and 37% on Sn2) and 17% on S (15% on S2); and the lowest mode of the waves that double the cell, at q = (0, 0, 1/2), is 26 cm⁻¹, moving the atoms mostly along a, with 79% of its kinetic energy on Sn (51% on Sn2 and 28% on Sn1) and 21% on S (12% on S1). Under 40 cm⁻¹ the fit can be off by tens of cm⁻¹, and can hide a weak instability.", "At 300 K its phonons are strongly damped. Heat then also shifts their frequencies, which is left out, and can change the value by a third or more.", "A separate calculation of its harmonic spectrum, by frozen waves, found no imaginary mode at its own wavevectors.", "The remaining notes are on the crystal's structure and ground state.", "In r²SCAN+rVV10, a gap as narrow as this crystal's is often half the real one, or less."]}, "run_times": {"this_property": ["Drawing of randomly displaced supercells: 1 s on 4 vCPUs (AMD EPYC).", "r²SCAN+rVV10 single point, 164 runs: from 7 s (21 atoms, 18 k-points) to 19 s (35 atoms, 24 k-points) on 16 vCPUs (AMD EPYC), summing to 27 min.", "r²SCAN+rVV10 single point, 46 runs: from 15 s (21 atoms, 12 k-points) to 27 s (21 atoms, 15 k-points) on 4 vCPUs (AMD EPYC), summing to 15 min.", "r²SCAN DFPT permittivity and Born charges with their ground state (7 atoms, 225 k-points, 450-point k-mesh for the density and further k-points of its own for the field's response): 4.0 min on 4 vCPUs (Intel Xeon Platinum 8488C).", "phono3py and FourPhonon, phonon Boltzmann transport with three-phonon scattering and randomly sampled four-phonon processes, after a fit of force constants to given forces (7 atoms, 1,530 three-phonon q-points): 6.0 min on 16 vCPUs (AMD EPYC).", "Together these used 10 vCPU-hours."]}}